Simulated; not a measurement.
{"formula": "C2H8NBr", "space_group": "P2_1/m", "property": "Bader charges", "method": {"name": "r²SCAN+rVV10, with Bader's analysis of the density", "program": "our DFT code", "known_error": "In our tests on over 100 crystals, our DFT code's and VASP's mean charges of an element differed by 0.01 e in the median, and by about 0.3 e at most, in perchlorates, where our DFT code's match a calculation with all the electrons."}, "notes": ["Sites are numbered by element in the order of the structure's list, and are given only where an element's atoms differ by 0.05 e or more.", "A Bader charge is not an oxidation state: in a salt it's usually smaller, and in an alloy it also counts how the atoms share the space.", "Our own script averages the atoms' charges, and gives any maximum of the density on a bond between two like atoms of a non-metal or metalloid to those atoms.", "The remaining notes are on the crystal's structure and ground state.", "In a crystal of molecules, the gap in r²SCAN+rVV10 was typically 35 to 45% narrower than by G₀W₀ in our tests."], "caution": "The crystal's structure or ground state is in some doubt; see the notes after the results.", "values": {"mean_charges_e": {"C": 0.13, "H": 0.2, "N": -1.14, "Br": -0.74}, "charges_of_unlike_sites_e": {"C1": 0.28, "C2": -0.03, "H1": 0.47, "H2": 0.05, "H3": 0.06, "H4": 0.47, "H5": 0.02}, "mean_basin_volumes_Å3": {"C": 9.0, "H": 5.1, "N": 12.9, "Br": 40.3}}, "structure": {"cell": {"a": 4.459, "b": 6.12, "c": 8.189, "beta": 91.77}, "sites": [["C", "2e", 0.0667, 0.25, 0.2064], ["C", "2e", 0.855, 0.25, 0.0586], ["H", "2e", 0.0369, 0.25, 0.462], ["H", "2e", 0.9814, 0.25, 0.9466], ["H", "4f", 0.2086, 0.1046, 0.2109], ["H", "4f", 0.2394, 0.6121, 0.6347], ["H", "4f", 0.288, 0.6051, 0.9423], ["N", "2e", 0.894, 0.25, 0.3594], ["Br", "2e", 0.4077, 0.25, 0.6656]], "relaxed_in": "r²SCAN+rVV10", "starting_structure": "a calculated one from the Materials Project"}, "ground_state": {"method": "r²SCAN+rVV10", "program": "our DFT code", "energy_above_hull_meV_per_atom": 47, "magnetic_order": "none"}, "notes_on_the_results": {"notes": ["The remaining notes are on the crystal's structure and ground state.", "Learned potentials relaxed some other structures of this formula and put them higher, and DFT didn't calculate them, so one may still be lower."]}, "run_times": {"this_property": ["Our DFT code, r²SCAN+rVV10 single point with Bader charges (24 atoms, 168 k-points): 9 s on 16 vCPUs (AMD EPYC)."]}}